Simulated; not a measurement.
{"formula": "BaF2", "space_group": "Fm-3m", "property": "relaxed structure and ground state", "method": {"name": "BLYP", "program": "dft", "in_general": "The crystal is relaxed with density functional theory in a plane-wave PAW code, using BLYP, a GGA functional, with spin. DFT starts from a learned potential's guess (PET-MAD or PET-OMat) where that lies near the starting structure, and from the starting structure too where the guess goes far. A few collinear magnetic orders are tried wherever a moment survives, and the relaxation keeps the starting symmetry unless such an order lowers it. All this is at 0 K, for perfectly ordered crystals, without zero-point energy, spin–orbit coupling, a Hubbard U or long-range dispersion forces."}, "values": {"volume_Å3_per_atom": 21.01, "density_g_per_cm3": 4.62, "formation_energy_eV_per_atom": -4.033, "band_gap_eV": 6.64, "least_direct_gap_eV": 6.71, "magnetic_order": "none"}, "structure": {"cell": {"a": 6.317}, "sites": [["Ba", "4a", 0, 0, 0], ["F", "8c", 0.25, 0.25, 0.25]], "relaxed_in": "BLYP", "starting_structure": "a measured one from the Crystallography Open Database", "before_relaxation": {"space_group": "Fm-3m", "cell": {"a": 6.2}, "sites": [["Ba", "4a", 0, 0, 0], ["F", "8c", 0.25, 0.25, 0.25]]}}, "measured": ["Measured at an unlisted temperature: a = 6.200 Å (Wyckoff, Crystal Structures, volume 1, 1963; COD 9009004). The relaxed volume is 5.8% larger."], "notes_on_the_results": {"notes": ["Relaxed BaF₂: space group Fm-3m, 3 atoms in the primitive cell, 21.01 Å³ per atom, 4.62 g/cm³", "Neighbours: Ba has 8 F at 2.74 Å [BaF₈ cube]. F has 4 Ba at 2.74 Å.", "Formation energy: −4.033 eV per atom, from bcc Ba (space group Im-3m) and F₂ molecules.", "Magnetism: no moments survive from a start with parallel spins.", "Band gap (BLYP): 6.64 eV, indirect, from a point near k = (0.44, 0.44, 0) to Γ. The least direct gap is 6.71 eV, at Γ. Here k is in the reciprocal axes of the conventional cell."]}, "run_times": {"this_calculation": ["BLYP single point, 2 runs (3 atoms): 1 s (9×9×9 k-mesh) and 2 s (6×6×6 k-mesh, spin-polarised) on 4 vCPUs.", "BLYP relaxation (3 atoms, 6×6×6 k-mesh, 5 steps): 2 s on 4 vCPUs (Intel Xeon).", "BLYP single point with band energies, 2 runs (3 atoms, 5×5×5 k-mesh): 1 s (bands at 9 k-points) and 2 s (bands at 48 k-points) on 4 vCPUs.", "Together these used 32 vCPU-seconds."]}}